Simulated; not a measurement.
{"property": "core-level binding energies and their shifts (XPS)", "surface": "hydroxylated anatase TiO₂(001), with 4.7 terminal OH per nm²", "species": "What this step leaves on the surface.", "step": "First ligand exchange, on hydroxylated anatase TiO₂(001), with 4.7 terminal OH per nm²: Ti(NEtMe)₄ binds at O–H and loses NEtMe as HNEtMe", "equation": "O–H* + Ti(NEtMe)₄ → O–Ti(NEtMe)₃* + HNEtMe", "notation": "A star marks what is bound to the surface. NEtMe is ethylmethylamido.", "molecules": ["Ti(NEtMe)₄, tetrakis(ethylmethylamido)titanium", "HNEtMe, ethylmethylamine"], "structure_from": "r²SCAN+rVV10 in our DFT code relaxed it, after a search with a learned potential. In that functional the step's energy is -1.79 eV, where a negative one is downhill. That doesn't show that the step occurs, and the product may have lower forms.", "series": ["Core levels after a step on several surfaces: Ti(NEtMe)₄ binds at X–H and loses NEtMe as HNEtMe, changing the surface", "Core levels after a step on hydroxylated anatase TiO₂(001), with 4.7 terminal OH per nm²: M(NEtMe)₄ binds at O–H and loses NEtMe as HNEtMe, changing the central atom M", "Core levels after a step on hydroxylated anatase TiO₂(001), with 4.7 terminal OH per nm²: TiL₄ binds at O–H and loses L as HL, changing the ligand L", "Core levels after a step on hydroxylated anatase TiO₂(001), with 4.7 terminal OH per nm²: Ti(NEtMe)₄ loses one NEtMe after another, the first as it arrives from the gas, changing the number of ligands already lost"], "slab": "The slab was cut from the bulk crystal, with 4 trilayers, of which the lowest 2 are held. Split water has opened every third row of its Ti–O–Ti bridges, at places that were sought with the learned potential PET-MAD and ranked in r²SCAN+rVV10. Its back has the same ending, which is held too. Here its cell has 78 O, 37 Ti, 35 H, 9 C and 3 N in all, on 1.28 nm², which makes 0.78 of the added species per nm². The spacing of the opened rows is this cell's, and the slab leaves out the real clean face's reconstruction. One OH in six gives no hydrogen bond.", "definition": "A binding energy is the energy that takes one electron out of that atom's core shell, with the other electrons relaxed and the nuclei held, as in the main line of an X-ray photoelectron spectrum (XPS). It counts from the clean face's vacuum level, with the substrate's own lines held where they are on the clean face, as spectra are aligned in practice. A measured spectrum counts from the sample's Fermi level, and so lies several eV lower, so it's the distances between the lines here, the substrate's included, that compare with one. A shift is this line less the other, so that a positive one is a higher binding energy. Its initial-state part is the change in the depth of the shell's Kohn–Sham level without a hole, and its final-state part is the rest, which is negative where the hole is better screened. Satellites, multiplets and vibrations are left out.", "method": "Plane-wave PAW DFT in VASP 6.6.1, in r²SCAN, HSE06 and PBEsol, all on that one structure, with a cutoff of 450 eV, real-space projectors, Gaussian smearing of 0.05 eV, a shifted 2×2 mesh, and the Coulomb kernel cut off across the vacuum. The PAW files are O, Ti_sv, H, C and N_GW. Each energy is the difference of two self-consistent total energies, with and without the hole (ΔSCF). The hole is spherical and has no spin, and the rest of the core is frozen. The runs have no spin. The electron leaves the slab. Our own classical correction turns the thin slab, with a hole in every cell, into a thick solid with one hole. It treats the hole as a charge in a layered dielectric (after Komsa and Pasquarello, Phys. Rev. Lett. 110, 095505, 2013), whose permittivity is the slab's own answer to a field in r²SCAN. With a hole the bands' fillings are held, with few or no empty bands, so VASP's warnings of too few bands and of their order are expected. The energy is minimised until a step gains under 3 meV, or for at most 16 steps (twice, if those still gain over 30), in PBEsol from the ground state's orbitals, and then in each other functional from the last one's. That aims at the state which grows out of the ground state, though where the hole pulls an empty level down, electrons can drift into it. HSE06 took one point of that mesh, plus r²SCAN's change from there to the whole mesh. Charges are Bader's, from critic2, and count the hole's own. They're only a rough guide to a shift, since a hole makes its atom's basin swell, and the border between two atoms of one element moves easily. So a species' gain of Bader electrons overstates what the hole draws from the slab, most of all where its atom is bonded to the surface. A bond here is a distance within about 0.4 Å of the sum of two covalent radii.", "scale": "The calculation gives only differences, so each functional is made to match one measured line of each element, which no shift depends on: Ti 2p3/2 at 453.8 eV from the Fermi level in titanium (as given by the X-Ray Data Booklet), with HSE06 made to match r²SCAN on TiCl4 gas instead; N 1s at 405.52 eV in NH3 gas (as given by Jana and Herbert, 2023); C 1s at 290.84 eV in CH4 gas (as given by Wang and Chong, 2025); O 1s at 539.9 eV in H2O gas (as given by Ozaki et al., 2016). ", "known_errors": "Our lab check was on OH, water and small molecules on oxides, half of them on TiO₂. r²SCAN missed 14 measured shifts between two lines of one element in one sample by 0.30 eV on average, or 11% of their mean size (HSE06 by 0.31 eV and PBEsol by 0.29 eV), and by 1.1 at most, and had the right sign in 14 of the 14 of 0.2 eV or more. It missed 4 distances between lines of unlike elements by 0.34 eV on average, or 0.16% (HSE06 by 0.26 eV and PBEsol by 0.53 eV), and by 0.5 at most. That met our own marks. It had no case like this one, with such a species on this sort of substrate, so these values' errors may be larger. A transition metal's own line in a compound is less sure: r²SCAN missed 6 measured shifts of Ti, Cr, Fe and Co between gases by 0.45 eV on average, or 18% (HSE06 by 0.30 eV). The scale of Ti is set in a metallic crystal, and carries over to other materials less well. On such scales r²SCAN's binding energies of gases were off from measurements by -0.1 to +0.1 eV for Sn, -1.2 to -0.3 eV for Ti, -1.1 to -0.3 eV for Cr, +0.3 to +0.4 eV for Fe and +0.2 to +0.9 eV for Co (at most 0.3%), and no other element was tested. A distance between such a line and another element's has that error too, and shifts between like compounds should be surer. On the molecules by which we chose the PAW files, r²SCAN's shifts differed on average from those of all-electron PySCF, whose whole core relaxes, by 0.09 eV for Ti (3%; 3 molecules; 0.10 eV in the final-state part alone), 0.04 eV for N (1%; 8 molecules; 0.02 eV in the final-state part alone), 0.05 eV for C (1%; 10 molecules; 0.03 eV in the final-state part alone) and 0.03 eV for O (2%; 8 molecules; 0.05 eV in the final-state part alone). In tests on a few insulators and semiconductors, a line moved by 0.03 eV on average and 0.16 at most with the holes twice as far apart, at the same coverage (21 holes, in PBEsol); by 0.03 eV on average and 0.10 at most with a thicker slab (9 holes, in PBEsol); by 0.01 eV on average and 0.08 at most with a finer k-mesh (15 holes, in PBEsol); by 0.03 eV on average and 0.13 at most with a cutoff of 600 eV and exact projectors (9 holes, in r²SCAN). Between our thin slabs of one compound, the distance of the substrate's own lines from each other varies by up to about 0.4 eV (0.7 in SrTiO₃). No shift of a surface species from a free molecule was checked against measurements, and such a one also has the error of the face's vacuum level. The lines are for this coverage, and include the field of the species in the other cells. In three PBEsol tests outside metals, a quarter of the coverage moved a line by 0.14 to 0.37 eV, or 14 to 27% of the species' change to the vacuum level. A line also depends on its structure: bonds 0.02 Å shorter moved one molecule's Hf 4f by 0.22 eV.", "substrate": {"about": "Its own lines are of a hole on one atom near the clean slab's middle, which is only 5 Å under its outermost atoms, moved by their initial-state shifts to the mean of that element's atoms there.", "binding_energy_eV": {"Ti 2p3/2": {"r²SCAN": 463.5, "HSE06": 463.84, "PBEsol": 463.03}, "O 1s": {"r²SCAN": 535.65, "HSE06": 535.76, "PBEsol": 535.69}}, "standard_deviation_of_those_atoms'_levels_in_r²SCAN_eV": {"Ti": 0.06, "O": 0.12}, "electronic_permittivity_in_the_slab's_middle_in_r²SCAN": 5.7, "change_of_the_vacuum_level_from_the_clean_face's_in_r²SCAN_eV": -0.62}, "lines": [{"line": "Ti 2p3/2", "atom": "Ti1", "which_is": "Ti in C9H24N3Ti, bonded to 3 N, and to O of the surface", "atoms_like_it_with_itself": 1, "bond_lengths_ang": {"N": [1.88, 1.88, 1.88], "surface O": [1.97]}, "height_over_the_clean_face's_outermost_heavy_atom_ang": 2.0, "binding_energy_eV": {"r²SCAN": 460.89, "HSE06": 460.86, "PBEsol": 460.6}, "shifts": [{"from": "the substrate's own line", "eV": {"r²SCAN": -2.61, "HSE06": -2.98, "PBEsol": -2.43}, "initial-state_part_in_r²SCAN_eV": -2.79, "final-state_part_in_r²SCAN_eV": 0.18}, {"from": "free Ti(NEtMe)4's Ti bonded to 4 N", "eV": {"r²SCAN": 0.43, "HSE06": 0.41, "PBEsol": 0.4}, "initial-state_part_in_r²SCAN_eV": 1.16, "final-state_part_in_r²SCAN_eV": -0.73}], "in_r²SCAN": {"bader_charge_without_and_with_the_hole_e": [2.03, 1.77], "species'_gain_of_bader_electrons_with_the_hole": 0.18, "correction_for_the_hole's_images_already_included_eV": 3.04}}, {"line": "N 1s", "atom": "N2", "which_is": "N in C9H24N3Ti, bonded to 2 C and Ti", "atoms_like_it_with_itself": 3, "bond_lengths_ang": {"C": [1.44, 1.46], "Ti": [1.88]}, "height_over_the_clean_face's_outermost_heavy_atom_ang": 2.4, "binding_energy_eV": {"r²SCAN": 402.85, "HSE06": 402.87, "PBEsol": 403.0}, "shifts": [{"from": "free Ti(NEtMe)4's N bonded to 2 C and Ti", "eV": {"r²SCAN": 0.22, "HSE06": 0.18, "PBEsol": 0.19}, "initial-state_part_in_r²SCAN_eV": 1.06, "final-state_part_in_r²SCAN_eV": -0.84}], "in_r²SCAN": {"bader_charge_without_and_with_the_hole_e": [-1.25, -1.18], "species'_gain_of_bader_electrons_with_the_hole": 0.12, "correction_for_the_hole's_images_already_included_eV": 3.01}}, {"line": "C 1s", "atom": "C3", "which_is": "C in C9H24N3Ti, bonded to 2 H, N and C", "atoms_like_it_with_itself": 3, "bond_lengths_ang": {"H": [1.1, 1.1], "N": [1.46], "C": [1.52]}, "height_over_the_clean_face's_outermost_heavy_atom_ang": 2.9, "binding_energy_eV": {"r²SCAN": 290.63, "HSE06": 290.66, "PBEsol": 290.63}, "shifts": [{"from": "free Ti(NEtMe)4's C bonded to 2 H, N and C", "eV": {"r²SCAN": -0.13, "HSE06": -0.14, "PBEsol": -0.15}, "initial-state_part_in_r²SCAN_eV": 0.79, "final-state_part_in_r²SCAN_eV": -0.92}], "in_r²SCAN": {"bader_charge_without_and_with_the_hole_e": [0.44, -0.74], "species'_gain_of_bader_electrons_with_the_hole": 0.09, "range_of_the_like_atoms'_initial-state_shifts_from_this_one_eV": [-0.05, 0.01], "correction_for_the_hole's_images_already_included_eV": 3.06}}, {"line": "C 1s", "atom": "C4", "which_is": "C in C9H24N3Ti, bonded to 3 H and N", "atoms_like_it_with_itself": 3, "bond_lengths_ang": {"H": [1.09, 1.1, 1.1], "N": [1.45]}, "height_over_the_clean_face's_outermost_heavy_atom_ang": 2.0, "binding_energy_eV": {"r²SCAN": 290.43, "HSE06": 290.46, "PBEsol": 290.38}, "shifts": [{"from": "free Ti(NEtMe)4's C bonded to 3 H and N (the mean of 4 such atoms, at 290.72 eV in r²SCAN, which lie from 290.63 to 290.85)", "eV": {"r²SCAN": -0.3, "HSE06": -0.29, "PBEsol": -0.32}, "initial-state_part_in_r²SCAN_eV": 0.66, "final-state_part_in_r²SCAN_eV": -0.96}], "in_r²SCAN": {"bader_charge_without_and_with_the_hole_e": [0.33, -0.74], "species'_gain_of_bader_electrons_with_the_hole": 0.09, "range_of_the_like_atoms'_initial-state_shifts_from_this_one_eV": [-0.03, 0.04], "correction_for_the_hole's_images_already_included_eV": 2.99}}, {"line": "C 1s", "atom": "C5", "which_is": "C in C9H24N3Ti, bonded to 3 H and C", "atoms_like_it_with_itself": 3, "bond_lengths_ang": {"H": [1.09, 1.09, 1.09], "C": [1.53]}, "height_over_the_clean_face's_outermost_heavy_atom_ang": 3.2, "binding_energy_eV": {"r²SCAN": 289.8, "HSE06": 289.82, "PBEsol": 289.81}, "shifts": [{"from": "free Ti(NEtMe)4's C bonded to 3 H and C", "eV": {"r²SCAN": -0.19, "HSE06": -0.19, "PBEsol": -0.2}, "initial-state_part_in_r²SCAN_eV": 0.62, "final-state_part_in_r²SCAN_eV": -0.81}], "in_r²SCAN": {"bader_charge_without_and_with_the_hole_e": [0.14, -1.08], "species'_gain_of_bader_electrons_with_the_hole": 0.08, "range_of_the_like_atoms'_initial-state_shifts_from_this_one_eV": [-0.19, 0.07], "correction_for_the_hole's_images_already_included_eV": 3.11}}, {"line": "O 1s", "atom": "O6", "which_is": "surface O bonded to Ti, and to Ti of the species", "atoms_like_it_with_itself": 1, "bond_lengths_ang": {"Ti": [1.78], "species Ti": [1.97]}, "hydrogen_bonds": ["accepted from O, 1.58 Å from the H"], "height_over_the_clean_face's_outermost_heavy_atom_ang": 0.1, "binding_energy_eV": {"r²SCAN": 535.58, "HSE06": 535.62, "PBEsol": 535.64}, "shifts": [{"from": "the substrate's own line", "eV": {"r²SCAN": -0.08, "HSE06": -0.13, "PBEsol": -0.04}, "initial-state_part_in_r²SCAN_eV": -0.36, "final-state_part_in_r²SCAN_eV": 0.28}], "in_r²SCAN": {"bader_charge_without_and_with_the_hole_e": [-1.17, -0.74], "correction_for_the_hole's_images_already_included_eV": 2.71}}], "agreement_of_the_functionals": {"shifts_whose_sign_they_agree_on": 6, "shifts_whose_sign_they_disagree_on": 0, "other_shifts_within_0.1_eV_of_zero_in_one_or_more": 1, "their_mean_span": "0.11 eV, or 19% of the shifts' mean size"}, "clean_face's_top_atoms'_binding_energies_in_r²SCAN_eV": ["O bonded to H and Ti, 0.1 Å deep: 536.17", "O bonded to H and Ti, 0.1 Å deep: 536.97", "Ti bonded to 5 O, 1.7 Å deep: 463.21", "O bonded to 2 Ti, 0.9 Å deep: 535.73", "O bonded to 3 Ti, 1.9 Å deep: 535.79", "O bonded to 3 Ti, 3.5 Å deep: 535.63"], "structure": {"about": "In Å, with z along the outward normal. The atoms with lines are numbered, and the rest of the species and the slab's nearest atoms follow.", "cell_ang": [[11.325, 0.0, 0.0], [0.0, 11.325, 0.0], [0.0, 0.0, 26.0]], "atoms": ["Ti1 0.00 0.00 0.00", "N2 -0.85 -1.64 0.37", "C3 -0.23 2.67 0.87", "C4 2.49 -1.23 0.04", "C5 3.60 1.42 1.20", "O6 0.03 0.40 -1.93", "C -1.16 3.77 0.38", "N -0.86 1.35 0.99", "C -1.98 1.32 1.90", "H -1.69 3.47 -0.52", "H -1.91 4.02 1.14", "H -0.59 4.67 0.16", "H 0.20 2.95 1.85", "H 0.62 2.58 0.18", "H -2.27 0.29 2.10", "H -1.72 1.79 2.86", "H -2.85 1.85 1.50", "C 2.47 0.54 1.72", "N 1.75 -0.16 0.67", "H 4.35 0.84 0.65", "H 3.22 2.19 0.53", "H 4.11 1.92 2.03", "H 1.76 1.15 2.28", "H 2.88 -0.20 2.42", "H 1.89 -1.71 -0.74", "H 2.76 -2.01 0.77", "H 3.41 -0.87 -0.44", "C -3.32 -2.11 0.47", "C -2.11 -1.71 -0.36", "C -0.38 -2.91 0.87", "H -4.21 -2.09 -0.16", "H -3.22 -3.12 0.86", "H -3.47 -1.43 1.31", "H -2.31 -0.73 -0.81", "H -1.99 -2.41 -1.20", "H 0.60 -2.79 1.33", "H -1.06 -3.32 1.63", "H -0.30 -3.65 0.07", "H 0.18 -9.37 -2.13", "Ti 0.04 -0.55 -3.43", "O 4.18 0.55 -2.19", "O -3.72 -2.26 -2.91", "O 0.38 -8.40 -2.25", "O -3.67 3.06 -2.03", "O -4.15 0.53 -2.16", "O 0.06 -2.26 -2.89", "H 2.42 2.92 -2.02", "O 3.78 -2.24 -2.87", "H 3.90 1.51 -2.11", "O 3.38 2.98 -2.18", "O -1.87 -0.30 -3.92", "O 1.94 -0.29 -3.93", "H -3.76 2.07 -1.99", "Ti -3.75 -0.59 -3.57", "Ti 3.83 -0.56 -3.54", "O -1.85 -3.88 -4.05", "H -5.11 0.57 -1.98", "O 0.01 -5.53 -2.86", "Ti -3.74 -3.91 -3.70", "O -1.82 -7.45 -3.96", "Ti 0.04 -3.91 -3.67", "Ti 0.06 -7.22 -3.55"]}, "run_times": ["the ground state of a slab in VASP, in PBEsol and then r²SCAN, with its answer to a field (162 atoms): 1,572 s on 16 vCPUs (Intel Xeon).", "the ground state of a slab in VASP, in PBEsol and then r²SCAN and then HSE06 (162 atoms): 4,953 s on 16 vCPUs (Intel Xeon).", "a core hole of a slab in VASP, in PBEsol and then r²SCAN, 6 runs (162 atoms): 717 to 1,257 s each on 16 vCPUs (AMD EPYC, Intel Xeon).", "a core hole of a slab in VASP, in PBEsol and then r²SCAN and then HSE06, 6 runs (162 atoms): 2,686 to 3,532 s each on 16 vCPUs (AMD EPYC, Intel Xeon)."]}